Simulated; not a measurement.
{"formula": "Hf2TiPd2Cu2As4", "space_group": "Pm", "property": "Bader charges", "method": {"name": "r²SCAN, with Bader's analysis of the density", "program": "our DFT code", "known_error": "In our tests on over 100 crystals, our DFT code's and VASP's mean charges of an element differed by 0.01 e in the median, and by about 0.3 e at most, in perchlorates, where our DFT code's match a calculation with all the electrons."}, "notes": ["Sites are numbered by element in the order of the structure's list, and are given only where an element's atoms differ by 0.05 e or more.", "A Bader charge is not an oxidation state: in a salt it's usually smaller, and in an alloy it also counts how the atoms share the space.", "Our own script averages the atoms' charges, and gives any maximum of the density on a bond between two like atoms of a non-metal or metalloid to those atoms.", "Electrons between the atoms, as in an electride, count as an atom's unless the density has a maximum there.", "The values leave out spin–orbit coupling."], "caution": "The crystal's structure or ground state is in some doubt; see the notes after the results.", "structure": {"cell": {"a": 6.418, "b": 3.839, "c": 7.577, "beta": 90.95}, "sites": [["Hf", "1a", 0, 0, 0], ["Hf", "1b", 0.0862, 0.5, 0.3581], ["Ti", "1a", 0.5, 0, 0.8687], ["Pd", "1a", 0.3919, 0, 0.2554], ["Pd", "1b", 0.6951, 0.5, 0.1187], ["Cu", "1a", 0.9066, 0, 0.6199], ["Cu", "1b", 0.1552, 0.5, 0.7301], ["As", "1a", 0.3016, 0, 0.5748], ["As", "1a", 0.7882, 0, 0.3209], ["As", "1b", 0.2978, 0.5, 0.0345], ["As", "1b", 0.7739, 0.5, 0.7881]], "relaxed_in": "r²SCAN", "starting_structure": "a calculated one from the Open Quantum Materials Database"}, "values": {"mean_charges_e": {"Hf": 1.69, "Ti": 1.4, "Pd": -0.52, "Cu": 0.01, "As": -0.94}, "charges_of_unlike_sites_e": {"Hf1": 1.65, "Hf2": 1.73, "Pd1": -0.47, "Pd2": -0.56, "Cu1": 0.06, "Cu2": -0.03, "As1": -0.78, "As2": -0.84, "As3": -1.17, "As4": -0.96}, "mean_basin_volumes_Å3": {"Hf": 13.8, "Ti": 11.0, "Pd": 18.3, "Cu": 12.9, "As": 21.4}}, "ground_state": {"method": "r²SCAN", "program": "our DFT code", "energy_above_hull_meV_per_atom": 68, "magnetic_order": "antiferromagnetic"}, "notes_on_the_results": {"notes": ["The remaining notes are on the crystal's structure and ground state.", "DFT often gives a metal weak moments that the real one lacks, so this one's may not be real."]}, "run_times": {"this_property": ["Our DFT code, r²SCAN single point with Bader charges (22 atoms, 240 k-points, spin-polarised): 7.4 min on 16 vCPUs (Intel Xeon)."]}}